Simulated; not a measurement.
{"material": "amorphous Sb₂₄As₁₇Se₅₁Te₈", "nominal_atomic_percent": {"As": 17.0, "Sb": 24.0, "Se": 51.0, "Te": 8.0}, "how_its_cells_were_made": "A learned potential (a NEP) cooled 6 melts of about 100 atoms (starting temperature 1200 K) at 0.7 K/ps, under 0.3 GPa, and another, PET-MAD, annealed them. VASP, in r²SCAN+rVV10 without spin, then relaxed each glass's atoms and volume at 0 K. The melts were cooled under a load, which was chosen to bring six trial glasses near their measured densities. So fast a quench leaves more disorder than a real glass has, and the composition may really crystallise or unmix.", "cell": "Number 4 of 6. One cell's values scatter about the glass's.", "atoms_in_the_cell": {"As": 17, "Sb": 25, "Se": 52, "Te": 8}, "structure": {"method": "A learned potential's quench, last relaxed in r²SCAN+rVV10 by our DFT code.", "cubic_cell_side_angstrom": 14.631, "positions_angstrom": {"As": [[4.98, 9.79, 10.22], [4.49, 11.57, 11.95], [0.47, 8.99, 2.47], [6.19, 4.12, 12.76], [4.21, 5.34, 5.59], [10.32, 5.88, 11.39], [4.8, 7.6, 6.47], [1.25, 8.97, 4.88], [4.19, 1.0, 12.89], [6.12, 12.64, 4.28], [11.35, 10.46, 6.56], [10.42, 3.53, 6.09], [11.81, 13.83, 9.74], [13.35, 9.92, 8.2], [10.19, 13.48, 4.12], [14.14, 7.56, 7.95], [9.93, 3.86, 2.67]], "Sb": [[6.57, 13.77, 0.43], [14.48, 6.35, 12.61], [3.98, 1.35, 4.32], [7.62, 0.8, 6.29], [14.32, 3.48, 0.69], [10.1, 2.2, 13.59], [2.27, 5.68, 2.21], [11.99, 0.77, 6.56], [8.08, 9.62, 7.61], [2.38, 3.96, 10.77], [11.35, 9.71, 11.68], [1.87, 0.11, 10.1], [5.44, 6.33, 10.15], [12.7, 11.88, 1.66], [4.41, 13.47, 7.68], [8.47, 13.14, 11.76], [12.02, 8.03, 0.61], [0.39, 0.54, 3.15], [11.11, 3.73, 9.95], [1.87, 9.74, 13.44], [7.01, 7.24, 3.71], [13.26, 13.63, 13.03], [8.68, 10.73, 1.99], [13.97, 3.9, 5.03], [8.42, 6.41, 0.11]], "Se": [[13.39, 2.76, 7.38], [12.97, 0.82, 11.18], [0.78, 11.33, 2.08], [4.47, 10.76, 8.08], [13.0, 0.37, 0.47], [3.99, 13.9, 14.53], [5.35, 5.2, 3.48], [11.64, 9.63, 2.65], [10.24, 8.35, 6.87], [9.86, 6.29, 2.29], [9.12, 2.64, 11.25], [3.78, 13.4, 4.25], [10.74, 12.59, 13.04], [2.01, 6.0, 4.83], [13.76, 8.06, 5.56], [5.07, 6.24, 12.81], [0.91, 11.39, 5.19], [7.45, 0.6, 12.92], [2.14, 11.52, 11.46], [10.01, 11.65, 8.05], [6.61, 7.93, 1.22], [8.48, 3.79, 4.61], [2.02, 2.34, 8.78], [2.6, 8.22, 1.6], [13.37, 13.61, 7.93], [6.98, 13.21, 7.51], [9.79, 8.57, 14.0], [9.02, 11.39, 4.55], [1.8, 7.78, 11.75], [9.41, 4.44, 8.05], [3.18, 5.76, 8.88], [14.52, 4.78, 10.55], [13.41, 10.84, 10.38], [6.03, 11.51, 2.13], [1.76, 2.21, 1.67], [12.03, 7.37, 10.61], [1.78, 1.2, 12.48], [7.11, 0.18, 3.77], [7.33, 11.69, 13.6], [12.91, 2.06, 3.46], [11.72, 5.29, 5.13], [4.56, 2.96, 14.21], [4.46, 9.8, 13.61], [1.58, 1.34, 5.39], [12.51, 12.8, 4.13], [5.18, 8.91, 4.51], [1.49, 4.74, 13.92], [13.14, 9.81, 13.61], [5.72, 3.71, 10.4], [4.46, 14.22, 10.16], [10.35, 0.79, 8.59], [14.27, 5.58, 2.33]], "Te": [[7.64, 9.71, 10.45], [7.14, 6.7, 7.2], [11.48, 4.75, 13.53], [1.09, 11.09, 7.72], [8.11, 3.0, 1.0], [9.88, 13.3, 1.46], [5.09, 1.89, 6.92], [1.98, 8.38, 8.21]]}}, "density": {"method": "The volume that VASP's r²SCAN+rVV10 gave after the learned potential's quench.", "known_error": "It was about 4% under the measured density in 32 chalcogenide glasses and films.", "g_per_cm3": 5.01}, "thermal_conductivity": {"method": "Calculated by the harmonic theory of Allen and Feldman, in r²SCAN+rVV10 without spin, by our plane-wave PAW DFT code. That relaxed the cell's atoms again at its volume, to 0.003 eV/Å, and found its force constants by perturbation theory, at 300 eV and Γ. They were interpolated to 4×4×4 wavevectors, with the long-ranged forces of the Born charges. A mode's diffusivity sums its couplings to the others by the heat flux, and we gave that sum's delta function a Gaussian's standard deviation of 0.33 meV, which is four spacings of the lower half of the modes. The modes have Bose–Einstein statistics, and the structure is frozen at every temperature. Anharmonicity, the long free paths of sound waves, any electrons' heat and a film's interfaces are left out.", "known_error": "It usually reads low, and it failed its check on changes. For about 35 chalcogenide glasses and films at room temperature, it gave a median of about 0.75 of the measured value, and 0.6 to 1.15 for eight in ten. Most bulk selenides read about 0.7, as did Ge₂Sb₂Te₅, the best-measured film, while one laboratory's films and two Te-rich glasses mostly read high. It followed the changes among bulk Ge–Ga–Se glasses, but among like tellurides it did worse than assuming none. Other temperatures are unchecked, and many such glasses soften or crystallise below 600 K.", "cautions": ["Some of these results are doubtful; see the notes after them."], "at_300_k_w_per_m_k": 0.151, "along_x_y_and_z_at_300_k_w_per_m_k": [0.146, 0.133, 0.174], "by_temperature_w_per_m_k": {"100 K": 0.137, "150 K": 0.145, "200 K": 0.148, "250 K": 0.15, "300 K": 0.151, "400 K": 0.152, "500 K": 0.153, "600 K": 0.153}, "notes_on_the_results": {"cautions": ["In this cell, some interpolated modes away from Γ are imaginary, and are left out."]}}, "dielectric_response": {"method": "Perturbation theory in r²SCAN+rVV10 by our DFT code, on one shifted k-point, with the ions' part from the harmonic modes at Γ. One soft mode can dominate that part in a cell.", "known_error": "These weren't checked against measurements, and defect levels in a quenched cell's gap can inflate them. In 99 chalcogenide cells the electronic constant was a median 6% above that of a method in VASP, and the static one 9%. In this cell, the program warned that the k-points may be too few for this response.", "electronic_dielectric_constant": 10.2, "static_dielectric_constant": 20.7, "mean_born_charges_e": {"As": 1.48, "Sb": 3.12, "Se": -1.85, "Te": -0.84}}, "run_times": ["r²SCAN+rVV10 relaxation, perturbation theory with a field and Allen–Feldman sums in our DFT code (102 atoms): 1,233 s on 16 vCPUs (AMD EPYC)."]}